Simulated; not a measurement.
{"formula": "Sr2TiO4", "space_group": "P2_1/c", "property": "Bader charges", "method": {"name": "r²SCAN, with Bader's analysis of the density", "program": "our DFT code", "known_error": "In our tests on over 100 crystals, our DFT code's and VASP's mean charges of an element differed by 0.01 e in the median, and by about 0.3 e at most, in perchlorates, where our DFT code's match a calculation with all the electrons."}, "notes": ["Sites are numbered by element in the order of the structure's list, and are given only where an element's atoms differ by 0.05 e or more.", "A Bader charge is not an oxidation state: in a salt it's usually smaller, and in an alloy it also counts how the atoms share the space.", "Our own script averages the atoms' charges, and gives any maximum of the density on a bond between two like atoms of a non-metal or metalloid to those atoms.", "The remaining notes are on the crystal's structure and ground state.", "In a wide-gap oxide of Ti, V, Nb, Ta, Mo or W, the gap in r²SCAN is typically 0 to 15% below the measured edge of absorption, by our tests."], "values": {"mean_charges_e": {"Sr": 1.62, "Ti": 2.15, "O": -1.34}, "charges_of_unlike_sites_e": {"O1": -1.35, "O2": -1.31, "O3": -1.35, "O4": -1.37}, "mean_basin_volumes_Å3": {"Sr": 17.0, "Ti": 8.2, "O": 16.5}}, "structure": {"cell": {"a": 5.956, "b": 7.296, "c": 11.12, "beta": 116.27}, "sites": [["Sr", "4e", 0.0107, 0.0014, 0.2974], ["Sr", "4e", 0.2877, 0.6541, 0.5668], ["Ti", "4e", 0.3548, 0.2176, 0.5832], ["O", "4e", 0.1425, 0.1651, 0.1366], ["O", "4e", 0.2648, 0.5175, 0.0547], ["O", "4e", 0.2839, 0.1667, 0.9249], ["O", "4e", 0.3147, 0.7443, 0.7991]], "relaxed_in": "r²SCAN", "starting_structure": "a guess, made by putting other elements into another crystal's structure, and relaxing or resizing it with learned potentials"}, "ground_state": {"method": "r²SCAN", "program": "our DFT code", "energy_above_hull_meV_per_atom": 34, "magnetic_order": "none"}, "notes_on_the_results": {"notes": ["The remaining notes are on the crystal's structure and ground state.", "The crystal lies 34 meV per atom above another structure of this formula, a measured one (COD 1517788) in space group I4/mmm."]}, "run_times": {"this_property": ["Our DFT code, r²SCAN single point with Bader charges (28 atoms, 90 k-points): 14 s on 16 vCPUs (AMD EPYC)."]}}